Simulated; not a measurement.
{"formula": "YCu2", "space_group": "Imma", "property": "the elastic constants, and the bulk, shear and Young's moduli", "method": {"name": "small strains, starting from the crystal as relaxed in rVV10", "program": "VASP 6.6.1", "run_in": "rVV10", "as_run": ["VASP strained the relaxed crystal, in rVV10."], "in_general": "The cell is strained slightly along each independent direction, its atoms are relaxed, and the elastic constants are read from the stresses, in the ground state's own method and magnetic order. The moduli are Hill's means for a dense polycrystal at 0 K. They say how a perfect crystal gives at first, and nothing of when it yields or breaks. Our DFT code, VASP or ABINIT gives the forces and stresses, and our own scripts fit the constants to them. Outside our DFT code they also relax the atoms, and they correct VASP's stress for its cutoff."}, "notes": ["VASP strained the relaxed crystal, in rVV10."], "values": {"bulk_modulus_in_GPa": 80, "shear_modulus_in_GPa": 22, "Young's_modulus_in_GPa": 59}, "structure": {"cell": {"a": 4.303, "b": 6.882, "c": 7.41}, "sites": [["Y", "4e", 0, 0.25, 0.0392], ["Cu", "8h", 0, 0.0457, 0.6651]], "relaxed_in": "rVV10", "starting_structure": "a measured one from the Crystallography Open Database"}, "notes_on_the_results": {"notes": ["Elastic constants in GPa (atoms relaxed under strains of about 2%, x along a and y in the plane of a and b): C₁₁ = 128, C₁₂ = 58.3, C₁₃ = 88.2, C₂₂ = 98.1, C₂₃ = 51.7, C₃₃ = 121, C₄₄ = 18.0, C₅₅ = 25.8, C₆₆ = 18.0.", "A polycrystal, by Hill's mean: bulk modulus 80.3 GPa, shear modulus 21.6 GPa, Young's modulus 59.5 GPa, Poisson's ratio 0.38."]}, "run_times": {"this_calculation": ["The learned potential PET-OMat, finite-difference Hessian to precondition DFT's relaxation, 6 runs (6 atoms): 7 to 8 s each on 4 vCPUs (Intel Xeon), summing to 45 s.", "VASP, rVV10 relaxation in a fixed cell for the elastic constants, 6 runs (6 atoms, 16×16×16 k-mesh): from 43 min (3 steps) to 2.4 h (8 steps) on 16 vCPUs, summing to 8.1 h.", "Together these used 130 vCPU-hours."]}}